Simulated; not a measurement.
{"formula": "C24H30Dy2O18P6", "space_group": "P-1", "property": "Bader charges", "method": {"name": "r²SCAN+rVV10, with Bader's analysis of the density", "program": "our DFT code", "known_error": "In our tests on ten compounds of lanthanides with 4f in the core, our DFT code's charge on the lanthanide was 0.03 to 0.08 e higher than VASP's, and no other element's differed by more."}, "notes": ["Sites are numbered by element in the order of the structure's list, and are given only where an element's atoms differ by 0.05 e or more.", "A Bader charge is not an oxidation state: in a salt it's usually smaller, and in an alloy it also counts how the atoms share the space.", "Our own script averages the atoms' charges, and gives any maximum of the density on a bond between two like atoms of a non-metal or metalloid to those atoms.", "The remaining notes are on the crystal's structure and ground state.", "Dy is calculated as trivalent, with its 4f electrons held in the core, so their moment and levels are left out. Its PAW file is pslibrary's, regenerated with an added f projector that was set by agreement with VASP.", "The gap in r²SCAN+rVV10 is usually too narrow, but the 4f levels that are left out, above all Pr's and Tb's, can really lie inside a wide gap, and make the real one narrower still."], "values": {"mean_charges_e": {"Dy": 2.34, "H": 0.18, "C": -0.2, "P": 3.66, "O": -1.52}, "charges_of_unlike_sites_e": {"H1": 0.05, "H2": 0.66, "H3": 0.04, "H4": 0.05, "H5": 0.07, "H6": 0.04, "H7": 0.06, "H8": 0.08, "H9": 0.07, "H10": 0.66, "H11": 0.07, "H12": 0.09, "H13": 0.67, "H14": 0.05, "H15": 0.06, "C1": -0.04, "C2": -0.04, "C3": -0.02, "C4": -0.69, "C5": -0.05, "C6": -0.69, "C7": -0.03, "C8": -0.02, "C9": -0.01, "C10": -0.04, "C11": -0.04, "C12": -0.69, "O1": -1.55, "O2": -1.47, "O3": -1.55, "O4": -1.54, "O5": -1.55, "O6": -1.55, "O7": -1.55, "O8": -1.47, "O9": -1.46}, "mean_basin_volumes_Å3": {"Dy": 13.8, "H": 5.5, "C": 10.6, "P": 3.5, "O": 18.0}}, "structure": {"cell": {"a": 8.9, "b": 9.294, "c": 12.024, "alpha": 67.93, "beta": 70.09, "gamma": 64.89}, "sites": [["Dy", "2i", 0.1592, 0.2007, 0.0062], ["H", "2i", 0.0378, 0.7486, 0.497], ["H", "2i", 0.102, 0.9365, 0.7804], ["H", "2i", 0.0897, 0.8651, 0.6076], ["H", "2i", 0.1259, 0.3953, 0.3154], ["H", "2i", 0.1711, 0.5396, 0.6961], ["H", "2i", 0.1829, 0.0802, 0.4356], ["H", "2i", 0.2461, 0.7401, 0.3064], ["H", "2i", 0.2934, 0.5915, 0.2297], ["H", "2i", 0.3038, 0.2514, 0.6019], ["H", "2i", 0.3304, 0.8381, 0.9968], ["H", "2i", 0.3846, 0.428, 0.7056], ["H", "2i", 0.3691, 0.9558, 0.703], ["H", "2i", 0.4161, 0.6582, 0.8947], ["H", "2i", 0.3975, 0.4695, 0.4346], ["H", "2i", 0.4202, 0.1844, 0.3163], ["C", "2i", 0.0202, 0.6394, 0.4987], ["C", "2i", 0.0713, 0.4416, 0.3962], ["C", "2i", 0.0931, 0.5829, 0.3936], ["C", "2i", 0.1902, 0.6749, 0.2813], ["C", "2i", 0.2224, 0.8375, 0.5603], ["C", "2i", 0.2858, 0.5494, 0.7029], ["C", "2i", 0.2744, 0.9591, 0.4643], ["C", "2i", 0.3397, 0.6812, 0.598], ["C", "2i", 0.4448, 0.9294, 0.405], ["C", "2i", 0.4373, 0.2263, 0.5572], ["C", "2i", 0.51, 0.6514, 0.5378], ["C", "2i", 0.5004, 0.9377, 0.6977], ["P", "2i", 0.057, 0.8285, 0.1772], ["P", "2i", 0.2411, 0.5821, 0.8505], ["P", "2i", 0.4876, 0.0654, 0.1552], ["O", "2i", 0.0149, 0.2565, 0.8662], ["O", "2i", 0.0888, 0.0557, 0.744], ["O", "2i", 0.1012, 0.7488, 0.8579], ["O", "2i", 0.1578, 0.9318, 0.0739], ["O", "2i", 0.1912, 0.4409, 0.9481], ["O", "2i", 0.3036, 0.1156, 0.1525], ["O", "2i", 0.3956, 0.0945, 0.8776], ["O", "2i", 0.4149, 0.5795, 0.8578], ["O", "2i", 0.4399, 0.7915, 0.9399]], "relaxed_in": "r²SCAN+rVV10", "starting_structure": "a measured one from the Crystallography Open Database"}, "ground_state": {"method": "r²SCAN+rVV10", "program": "our DFT code", "energy_above_hull_meV_per_atom": 86, "magnetic_order_without_4f_moments": "none"}, "notes_on_the_results": {"notes": ["The basins leave out 3% of the cell, where the density is under 0.001 electrons per bohr³."]}, "run_times": {"this_property": ["Our DFT code, r²SCAN+rVV10 single point with Bader charges (80 atoms, 60 k-points): 87 s on 16 vCPUs (AMD EPYC)."]}}